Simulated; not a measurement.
{"formula": "Zr2TiNi3PdAs4", "space_group": "Pm", "property": "relaxed structure and formation energy", "method": {"name": "r²SCAN", "program": "dft", "known_error": "On compounds other than oxides and halides in our tests, it missed measured formation enthalpies by 0.06 eV per atom and volumes by 1.6% on average. Its competing phases and elements may have used any of our builds. Put on one zero, their energies agreed within 0.13 meV per atom in nine of ten, but about one magnetic run in fifty ended in another state."}, "notes": ["A learned potential took the relaxation's first steps, and DFT finished it. No distortion of lower symmetry was looked for, except any that an order of spins or orbitals brings, so the crystal may be unstable against one.", "The hull is built from a list of measured and predicted phases of these elements, in the same method. Most of those were relaxed by a learned potential and then loosely by DFT, which in a few left the potential's cell as it was.", "In our tests the cohesive energies of 22 transition metals missed by 0.4 eV per atom on average, and a compound carries its elements' errors in proportion.", "The states at the Fermi level are averaged over about 0.1 eV.", "A label such as Zr1 counts that element's sites, in the structure's order.", "The formation energy is relative to ω-Zr (lower in r²SCAN than its usual form), ω-Ti (lower in r²SCAN than its usual form), ferromagnetic fcc Ni, fcc Pd (ferromagnetic in r²SCAN, unlike the real metal; the moments lower that metal by about 10 meV per Pd atom) and black As (not its usual form).", "Our list of phases has no other structure of this formula, so none was compared."], "values": {"formation_energy_eV_per_atom": -0.823, "energy_above_hull_meV_per_atom": 39, "cohesive_energy_eV_per_atom": 4.97, "band_gap_eV": 0.0, "states_at_fermi_level_per_eV_per_atom": 0.2, "unenhanced_sommerfeld_coefficient_mJ_per_K2_per_mol_of_atoms": 0.47, "density_g_per_cm3": 7.53, "volume_Å3_per_atom": 16.29, "magnetic_order": "none", "dimensions_of_bonding": 3, "is_polar": true, "nearest_neighbours_Å": {"Ni–As": 2.34, "Pd–As": 2.47, "Zr–As": 2.6, "Ti–As": 2.66}, "neighbours": {"Zr1": "5 As (1 at 2.60, 2 at 2.69 and 2 at 2.76 Å), 1 Pd at 2.89 Å, 5 Ni (2 at 2.90, 1 at 3.10 and 2 at 3.13 Å) and 2 Ti at 3.28 and 3.46 Å [1 more As at 3.60 Å]", "Zr2": "5 As (2 at 2.69, 1 at 2.77 and 2 at 2.82 Å), 4 Ni (1 at 2.77, 2 at 2.82 and 1 at 2.99 Å), 2 Pd at 3.02 Å and 2 Ti at 3.38 Å [1 more As at 3.49 Å]", "Ti": "5 As (2 at 2.66, 1 at 2.69 and 2 at 2.73 Å), 5 Ni (1 at 2.70, 2 at 2.81 and 2 at 2.89 Å), 1 Pd at 3.17 Å and 4 Zr (1 at 3.28, 2 at 3.38 and 1 at 3.46 Å) [1 more As at 3.53 Å]", "Ni1": "4 As (2 at 2.36, 1 at 2.45 and 1 at 2.52 Å), 2 Ni at 2.62 Å, 1 Ti at 2.70 Å and 3 Zr (2 at 2.82 and 1 at 3.10 Å) [NiAs₄ tetrahedron, angles 102 to 113°]", "Ni2": "4 As (1 at 2.34, 1 at 2.38 and 2 at 2.40 Å), 2 Ni at 2.62 Å, 3 Zr (1 at 2.77 and 2 at 3.13 Å) and 2 Ti at 2.81 Å [NiAs₄ tetrahedron, angles 101 to 114°]", "Ni3": "4 As (2 at 2.38, 1 at 2.47 and 1 at 2.76 Å), 2 Pd at 2.89 Å, 2 Ti at 2.89 Å and 3 Zr (2 at 2.90 and 1 at 2.99 Å) [NiAs₄ tetrahedron, uneven bonds, angles 94 to 119°]", "Pd": "4 As (1 at 2.47 and 3 at 2.52 Å), 3 Zr (1 at 2.89 and 2 at 3.02 Å), 2 Ni at 2.89 Å and 1 Ti at 3.17 Å [PdAs₄ tetrahedron, angles 98 to 119°]", "As1": "3 Ni (2 at 2.40 and 1 at 2.45 Å), 1 Pd at 2.47 Å and 3 Zr (1 at 2.60 and 2 at 2.82 Å)", "As2": "3 Ni (2 at 2.38 and 1 at 2.52 Å), 1 Pd at 2.52 Å, 1 Ti at 2.69 Å and 2 Zr at 2.69 Å", "As3": "2 Ni at 2.34 and 2.76 Å, 2 Pd at 2.52 Å, 2 Ti at 2.66 Å and 3 Zr (2 at 2.76 and 1 at 2.77 Å)", "As4": "4 Ni (2 at 2.36, 1 at 2.38 and 1 at 2.47 Å), 2 Zr at 2.69 Å and 2 Ti at 2.73 Å"}, "shortest_distances_of_other_pairs_Å": {"Zr–Zr": 3.8, "Ti–Ti": 3.8, "Pd–Pd": 3.8}, "lowest_mixture_of_other_formulas": [{"formula": "Zr2Ni3As3", "space_group": "Pnma", "share_of_atoms": 0.367, "formation_energy_eV_per_atom": -0.861, "structure_is_from": "OQMD"}, {"formula": "Ti3Ni4As4", "space_group": "Pm", "share_of_atoms": 0.333, "formation_energy_eV_per_atom": -0.76, "structure_is_from": "OQMD"}, {"formula": "Zr3Pd4As4", "space_group": "Pm", "share_of_atoms": 0.212, "formation_energy_eV_per_atom": -0.934, "structure_is_from": "OQMD"}, {"formula": "Zr2NiAs2", "space_group": "P6_3/mmc", "share_of_atoms": 0.069, "formation_energy_eV_per_atom": -1.142, "structure_is_from": "the Materials Project"}, {"formula": "ZrPd3", "space_group": "P6_3/mmc", "share_of_atoms": 0.018, "formation_energy_eV_per_atom": -0.847, "structure_is_from": "the Materials Project"}], "energy_above_that_mixture_meV_per_atom": 39}, "structure": {"cell": {"a": 6.494, "b": 3.799, "c": 7.264, "beta": 90.18}, "sites": [["Zr", "1a", 0, 0, 0], ["Zr", "1b", 0.4565, 0.5, 0.5061], ["Ti", "1a", 0.5155, 0, 0.1244], ["Ni", "1a", 0.604, 0, 0.7612], ["Ni", "1b", 0.3575, 0.5, 0.8763], ["Ni", "1b", 0.819, 0.5, 0.2537], ["Pd", "1a", 0.1219, 0, 0.3826], ["As", "1a", 0.2315, 0, 0.7088], ["As", "1a", 0.7389, 0, 0.4367], ["As", "1b", 0.2361, 0.5, 0.1791], ["As", "1b", 0.7193, 0.5, 0.9257]], "relaxed_in": "r²SCAN", "before_relaxation": {"source": "a calculated one from the Open Quantum Materials Database", "space_group": "Pm", "cell": {"a": 6.47, "b": 3.817, "c": 7.345, "beta": 90.16}, "sites": [["Zr", "1a", 0, 0, 0], ["Zr", "1b", 0.4548, 0.5, 0.504], ["Ti", "1a", 0.5153, 0, 0.1263], ["Ni", "1a", 0.603, 0, 0.7595], ["Ni", "1b", 0.3508, 0.5, 0.8738], ["Ni", "1b", 0.82, 0.5, 0.2538], ["Pd", "1a", 0.1224, 0, 0.381], ["As", "1a", 0.225, 0, 0.7056], ["As", "1a", 0.7391, 0, 0.4376], ["As", "1b", 0.2355, 0.5, 0.1778], ["As", "1b", 0.7164, 0.5, 0.9262]]}}, "notes_on_the_results": {"notes": ["Through its 5 As, Zr1 shares edges with 2 Zr, 2 Ti, 5 Ni and 1 Pd, and corners with 4 Zr (Zr–As–Zr 133 to 137°), 4 Ti, 5 Ni and 3 Pd. Through its 5 As, Zr2 shares edges with 2 Zr, 2 Ti, 4 Ni and 2 Pd, and corners with 4 Zr (Zr–As–Zr 133 to 137°), 6 Ni and 2 Pd. Through its 5 As, Ti shares edges with 4 Zr, 2 Ti, 5 Ni and 1 Pd, and corners with 4 Zr, 5 Ni and 3 Pd. Through its 4 As, Ni1 shares edges with 3 Zr, 1 Ti and 2 Ni, and corners with 3 Zr, 3 Ti, 6 Ni (Ni–As–Ni 107 to 127°) and 2 Pd. Through its 4 As, Ni2 shares edges with 3 Zr, 2 Ti and 2 Ni, and corners with 5 Zr, 4 Ni (Ni–As–Ni 105 to 121°) and 4 Pd. Through its 4 As, Ni3 shares edges with 3 Zr, 2 Ti and 2 Pd, and corners with 3 Zr, 2 Ti and 8 Ni (Ni–As–Ni 106 to 127°). Through its 4 As, Pd shares edges with 3 Zr, 1 Ti and 2 Ni, and corners with 5 Zr, 3 Ti, 6 Ni and 2 Pd (Pd–As–Pd 98°).", "No lower state came from starting with parallel or opposed spins.", "It has no gap, as the valence and conduction bands overlap, by at least 0.32 eV."]}, "run_times": {"relaxation_and_ground_state": ["The learned potential PET-OMat, first guess at the structure, which DFT may not use (11 atoms): 11 s on 4 vCPUs (Intel Xeon).", "r²SCAN single point, 3 runs (11 atoms): from 40 s to 49 s (both of those: 192 k-points, light settings) on 4 vCPUs (Intel Xeon), summing to 2.2 min.", "r²SCAN single point, 8 runs: from 10 s (11 atoms, 192 k-points, spin-polarised, light settings) to 46 s (22 atoms, 96 k-points, spin-polarised, light settings) on 16 vCPUs, summing to 3.1 min.", "r²SCAN relaxation (11 atoms, 210 k-points, 5 steps): 12 s on 16 vCPUs (AMD EPYC).", "r²SCAN single point with band energies, 3 runs (11 atoms, 252 k-points): from 20 s (bands at 25 k-points) to 2.1 min (bands at 1,147 k-points) on 16 vCPUs, summing to 2.8 min.", "Together these used 1.8 vCPU-hours."]}}